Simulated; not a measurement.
{"formula": "Y6ZnTe2", "space_group": "Pnma", "property": "orbital make-up of the electronic states", "method": {"name": "r²SCAN+rVV10, with Löwdin's projections of the states", "program": "our DFT code", "known_error": "In our tests on 61 crystals, our DFT code and VASP agreed within 0.05 eV on a centre and 1 point on a share nine times in ten, but another choice of orbitals often changes a share by 10 to 60% of itself, and typically moves a centre by 0.1 eV, or by 0.3 for an early metal's d and 0.7 for a metal's p."}, "notes": ["Our DFT code projects the states on free atoms' orbitals, made orthogonal by Löwdin's method, and our own script averages over energy, so counts and shares are approximate.", "A shell's centre is the mean energy of the middle 80% of its filled states, over all its element's atoms, and its marks are the means around their 10% and 90% points. Its count includes its share of the bonds, so a formally empty shell has one too.", "In our tests against measurement (in arXiv:1505.05245 and arXiv:2007.11150), r²SCAN put the d states of Zn and Cd 1.6 to 3.2 eV too high.", "Energies are from the Fermi level, and states are counted down to −17 eV. A shell may have gaps between its marks, so its centre is a mean and needn't be a level. Weight in a distant band can pull a mark far out, and the centre too.", "Densities of states are of both spins, and are converged to about 5%, except beside narrow peaks and in dips. Those at the Fermi level are averaged over about 0.1 eV, so beside a steep edge they take in its tail.", "The rest of the states lies in shells that aren't named, such as most elements' outer s, or in no orbital, as between the atoms. Most metals' empty p shells aren't projected on, so their neighbours' counts and shares take in part of that weight.", "The d shell of Y is wide enough to take in part of the neighbours' states, so its weight in the filled states and at the Fermi level can be too high.", "These states are calculated without spin–orbit coupling, which would split Te 5p."], "caution": "The crystal's structure or ground state is in some doubt; see the notes after the results.", "structure": {"cell": {"a": 21.583, "b": 4.092, "c": 11.593}, "sites": [["Y", "4c", 0.0046, 0.25, 0.1136], ["Y", "4c", 0.1114, 0.25, 0.8144], ["Y", "4c", 0.1575, 0.25, 0.5284], ["Y", "4c", 0.265, 0.25, 0.2465], ["Y", "4c", 0.3572, 0.25, 0.5663], ["Y", "4c", 0.4744, 0.25, 0.8781], ["Zn", "4c", 0.4235, 0.25, 0.1364], ["Te", "4c", 0.123, 0.25, 0.2695], ["Te", "4c", 0.2378, 0.25, 0.9611]], "relaxed_in": "r²SCAN+rVV10", "starting_structure": "a guess, made by putting other elements into another crystal's structure, and relaxing or resizing it with learned potentials"}, "values": {"filled_shells": {"Y 4d": {"electrons_per_atom": 2.2, "centre_eV": -1.5, "lower_mark_eV": -5.2, "upper_mark_eV": -0.2}, "Zn 3d": {"electrons_per_atom": 9.9, "centre_eV": -7.0, "lower_mark_eV": -7.1, "upper_mark_eV": -6.9}, "Te 5s": {"electrons_per_atom": 1.6, "centre_eV": -12.45, "lower_mark_eV": -12.8, "upper_mark_eV": -11.6}, "Te 5p": {"electrons_per_atom": 4.5, "centre_eV": -4.2, "lower_mark_eV": -5.3, "upper_mark_eV": -2.7}}, "states_at_the_fermi_level_per_eV_per_atom": 0.57, "mean_states_per_eV_per_atom_in_ranges_from_the_fermi_level": {"−1.5 to 0 eV": 0.82, "−0.3 to 0 eV": 0.75, "0 to 0.3 eV": 0.72, "0 to 1.5 eV": 0.85}, "shares_at_the_fermi_level_percent": {"Y 4d": 84, "Te 5p": 2, "the rest": 13}, "states_at_the_fermi_level_per_eV_per_atom_of_its_element": {"Y 4d": 0.72, "Zn 3d": 0.018, "Te 5s": 0.007, "Te 5p": 0.047}}, "ground_state": {"method": "r²SCAN+rVV10", "program": "our DFT code", "energy_above_hull_meV_per_atom": 0, "magnetic_order": "ferrimagnetic", "kind_of_order_is_decided_in_this_method": false}, "notes_on_the_results": {"notes": ["Within 1.5 eV of the Fermi level the density of states, per eV and atom and averaged over about 0.1 eV, is highest (1.24) at −0.50 eV. It stays above half of that from −1.28 to −0.03 eV. Within 1.5 eV of the Fermi level it is lowest (0.48) at −1.40 eV.", "The remaining notes are on the crystal's structure and ground state.", "Learned potentials relaxed some other structures of this formula and put them higher, and DFT didn't calculate them, so one may still be lower.", "The magnetic order is undecided, since the lowest states are too close to rank with confidence. DFT often gives a metal weak moments that the real one lacks, so this one's may not be real."]}, "run_times": {"this_property": ["Our DFT code, r²SCAN+rVV10 single point with density of states, 2 runs (36 atoms, 81 k-points, 288-point k-mesh for the density of states, spin-polarised): 11 to 23 min each on 16 vCPUs (Intel Xeon)."]}}